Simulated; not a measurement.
{"formula": "CuSn2As3", "space_group": "Cc", "property": "lattice thermal conductivity", "of": {"temperature_K": 600}, "method": {"name": "the phonons' Boltzmann equation with three-phonon, four-phonon and isotope scattering but none by electrons, and wave-like tunnelling between branches, on forces from r²SCAN+rVV10", "program": "The DFT code, phono3py 4.13 and FourPhonon 1.3, with our own scripts for the force constants", "known_error": "In our test of r²SCAN near 300 K on 44 crystals that are bonded in three dimensions, it lay typically 13% above single crystals' measured values and 50% above polycrystals', and one in ten was off by a factor of 2. None of those was a metal or a magnet, or held hydrogen."}, "notes": ["The crystal is taken as perfectly ordered, and any mixing of its elements on one kind of site, as in a solid solution, would usually lower the conductivity, and greatly if their masses differ widely.", "The conductivity is a mean over directions, for the perfect lattice as it is at 0 K, whether or not that survives to this temperature.", "The force constants were fitted to the forces in 142 randomly displaced supercells, without the long-range forces of Born charges, which need a gap.", "The strongest bonds set the cubic forces' share, which says little of a loosely held atom.", "The carriers' medians are weighted by the heat that each mode carries, and that of the free path needn't be the product of the other two. These medians follow whichever modes still carry the heat, so more scattering can raise them.", "Branches are counted from the lowest at each wavevector.", "The phonons' mesh has 810 wavevectors, and a listed mode's share of the heat is that of all its equivalent wavevectors together. The modes nearest Γ also stand for the longer waves that the mesh misses, so their shares, and those of the lowest frequencies, depend on the mesh. The four-phonon rates are sampled at random, so the lifetime and share of a mode that is scattered mostly that way can be far off.", "Tunnelling between branches is in the conductivity, and is left out of the shares of the heat and of the medians.", "An element's sites are numbered in the order in which the structure lists them.", "The heat capacity and the diffusivity too are the vibrations' alone.", "The supercells' electrons are smeared by 0.2 eV, which weakens any anomaly that comes from the Fermi surface.", "Wavevectors q are in the reciprocal axes of the conventional cell.", "The values leave out spin–orbit coupling."], "caution": "The crystal's structure or ground state is in some doubt; see the notes after the results.", "values": {"conductivity_W_per_m_K": 5.3, "conductivity_by_axis_W_per_m_K": {"a": 5.5, "b": 5.2, "c": 5.4}, "isotopically_pure_conductivity_W_per_m_K": 5.4, "conductivity_in_100_nm_grains_W_per_m_K": 3.0, "conductivity_by_axis_within_one_100_nm_grain_W_per_m_K": {"a": 3.0, "b": 2.9, "c": 3.0}, "frequency_below_which_heat_is_carried_in_100_nm_grains_cm-1": {"50%": 48, "90%": 102}, "percent_of_heat_by_the_lowest_three_branches_in_100_nm_grains": 59, "lattice_thermal_diffusivity_mm2_per_s": 3.3, "isochoric_heat_capacity_MJ_per_m3_K": 1.62, "heat_carriers": {"median_free_path_nm": 80, "median_speed_km_per_s": 2.1, "median_lifetime_ps": 36, "percent_of_heat_capacity_that_carries_half_the_heat": 0.9}, "frequency_below_which_heat_is_carried_cm-1": {"50%": 36, "90%": 82}, "percent_of_heat_by_frequency_cm-1": {"0 to 20": 17, "20 to 40": 40, "40 to 60": 25, "60 to 80": 7, "80 to 100": 4, "100 to 120": 4, "over 120": 2}, "percent_of_heat_by_branch": {"1": 29, "2": 26, "3": 21, "4": 4, "5": 3, "6": 1, "7 to 36": 16}, "modes_that_carry_the_most_heat": [{"branch": 3, "at": "q = (0, 1/5, 0)", "equivalent_wavevectors": 2, "frequency_cm-1": 24, "speed_km_per_s": 4.3, "lifetime_ps": 94, "percent_of_heat": 2.2}, {"branch": 3, "at": "q = (1/9, 1/5, 0)", "equivalent_wavevectors": 4, "frequency_cm-1": 32, "speed_km_per_s": 4.1, "lifetime_ps": 61, "percent_of_heat": 2.1}, {"branch": 3, "at": "q = (1/9, 0, 0)", "equivalent_wavevectors": 2, "frequency_cm-1": 25, "speed_km_per_s": 4.5, "lifetime_ps": 90, "percent_of_heat": 2.1}, {"branch": 3, "at": "q = (0, 1/5, 1/9)", "equivalent_wavevectors": 4, "frequency_cm-1": 32, "speed_km_per_s": 4.1, "lifetime_ps": 58, "percent_of_heat": 2.0}, {"branch": 3, "at": "q = (1/9, 0, −1/9)", "equivalent_wavevectors": 2, "frequency_cm-1": 25, "speed_km_per_s": 4.0, "lifetime_ps": 100, "percent_of_heat": 2.0}, {"branch": 3, "at": "q = (0, 0, 1/9)", "equivalent_wavevectors": 2, "frequency_cm-1": 25, "speed_km_per_s": 4.5, "lifetime_ps": 70, "percent_of_heat": 1.7}, {"branch": 1, "at": "q = (0, 1/5, 1/9)", "equivalent_wavevectors": 4, "frequency_cm-1": 16, "speed_km_per_s": 2.4, "lifetime_ps": 130, "percent_of_heat": 1.6}, {"branch": 3, "at": "q = (1/9, 1/5, −1/9)", "equivalent_wavevectors": 4, "frequency_cm-1": 36, "speed_km_per_s": 4.3, "lifetime_ps": 39, "percent_of_heat": 1.5}], "heat_capacity_weighted_anharmonic_linewidth_percent_of_frequency": 2.8, "cubic_forces_at_classical_thermal_displacements_percent_of_harmonic": 27, "four_phonon_percent_of_heat_carrying_phonons_scattering": 21, "tunnelling_percent_of_conductivity": 4}, "structure": {"cell": {"a": 7.182, "b": 12.439, "c": 7.197, "beta": 109.65}, "sites": [["Cu", "4a", 0, 0.0806, 0], ["Sn", "4a", 0.0051, 0.2447, 0.5132], ["Sn", "4a", 0.0246, 0.418, 0.0144], ["As", "4a", 0.353, 0.0829, 0.1248], ["As", "4a", 0.3941, 0.2626, 0.623], ["As", "4a", 0.4086, 0.4317, 0.1547]], "relaxed_in": "r²SCAN+rVV10", "starting_structure": "a calculated one from the Alexandria database"}, "ground_state": {"method": "r²SCAN+rVV10", "program": "dft", "energy_above_hull_meV_per_atom": 0, "magnetic_order": "none"}, "notes_on_the_results": {"notes": ["In r²SCAN+rVV10 the crystal has no gap, or one of under 0.1 eV. Heat that electrons carry, which is most of a good metal's, is left out, and so is their scattering of phonons. In our test, InAs, InSb and black phosphorus, whose calculated gaps are under 0.1 eV, came within 13% of their measured conductivities. Cu, TiC and θ-TaN came within 15% of the lattice's part in published calculations that have that scattering, but W was 4 times as high. Al was about 2 to 3.5 times as high as published even without it. TiN, HfN, TaC and NbC, which were checked for their high values, were 4 to 9 times as high as published lattice parts.", "The conductivity would be 27% higher without four-phonon scattering, and unchanged in the relaxation-time approximation.", "Our own correction for the longest sound waves, which phono3py's mesh samples poorly, gives 12% of the conductivity.", "The grains' walls are taken to scatter every phonon. The conductivity in grains includes 0.22 W/(m K) of tunnelling, which was calculated again with the walls' scattering added to the modes' widths. The values by axis within one grain include tunnelling.", "Tunnelling isn't calculated again for the mean values without four-phonon scattering and with one isotope of each element, but is held at 0.22 W/(m K).", "By the fitted force constants, the lowest optical mode at Γ is 45 cm⁻¹, moving the atoms mostly along a, with 50% of its kinetic energy on Sn (27% on Sn2 and 24% on Sn1) and 41% on As (17% on As3 and 12% on As2); and the lowest mode of the waves that double the cell, at q = (0, 0, 1/2), is 37 cm⁻¹, with 46% of its kinetic energy on Sn (23% on Sn1 and 23% on Sn2), 41% on As (14% on As3 and 14% on As2) and 13% on Cu. Under 40 cm⁻¹ the fit can be off by tens of cm⁻¹, and can hide a weak instability. A mode can be low because its atoms are heavy, so these shares needn't show which atom is held most loosely.", "A separate calculation of its harmonic spectrum, by frozen waves, found no imaginary mode at its own wavevectors.", "The remaining notes are on the crystal's structure and ground state.", "The ground state's bands, in r²SCAN+rVV10, touch or overlap only slightly, and that functional can close a real gap."]}, "run_times": {"this_property": ["Drawing of randomly displaced supercells: 2 s on 4 vCPUs (AMD EPYC).", "r²SCAN+rVV10 single point, 146 runs: from 12 s (36 atoms, 16 k-points) to 2.0 min (60 atoms, 16 k-points) on 16 vCPUs, summing to 1.9 h.", "phono3py and FourPhonon, phonon Boltzmann transport with three-phonon scattering and randomly sampled four-phonon processes, after a fit of force constants to given forces (12 atoms, 810 three-phonon q-points): 8.6 min on 16 vCPUs (AMD EPYC).", "Together these used 32 vCPU-hours."]}}